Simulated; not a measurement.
{"formula": "Zr2NiAs", "space_group": "P2_1/m", "property": "electric field gradients and quadrupole couplings", "method": {"name": "r²SCAN", "program": "our DFT code", "known_error": "In our tests on 74 crystals, 83 quadrupole couplings of various elements lay typically 10% from the measured ones, and within 25% four times in five, though small ones can be far off."}, "notes": ["The gradients are for atoms at rest. Vzz is the tensor's principal value of largest size. A coupling is the size of eQVzz/h, for the isotope's tabulated quadrupole moment Q (Stone, IAEA, INDC(NDS)-0833, 2021). A site's number counts its element's sites in the structure's order.", "The gradient at Ni is less sure than the known error says. In our repeats of gradients over 0.3 × 10²¹ V/m² that passed our other checks, our DFT code's and VASP's sizes differed by over a quarter at 17 of 48 sites of Ni and 12 of 44 of Ir, against 4% of all others."], "caution": "Some of these results are doubtful; see the notes after them.", "structure": {"cell": {"a": 5.331, "b": 3.71, "c": 7.593, "beta": 110.01}, "sites": [["Zr", "2e", 0.2073, 0.25, 0.4206], ["Zr", "2e", 0.7274, 0.25, 0.9343], ["Ni", "2e", 0.1394, 0.25, 0.7968], ["As", "2e", 0.638, 0.25, 0.2904]], "relaxed_in": "r²SCAN", "starting_structure": "a calculated one, made by putting other elements into a structure from the Materials Project or the Crystallography Open Database and relaxing it with the learned potential PET-OMat"}, "values": {"sites": {"Zr1": {"Vzz_1e21_V_per_m2": -2.08, "asymmetry": 0.58, "isotope": "91Zr", "quadrupole_coupling_size_MHz": 8.85, "highest_NQR_line_MHz": 2.51}, "Zr2": {"Vzz_1e21_V_per_m2": -3.41, "asymmetry": 0.4, "isotope": "91Zr", "quadrupole_coupling_size_MHz": 14.5, "highest_NQR_line_MHz": 4.23}, "Ni": {"Vzz_1e21_V_per_m2": -3.37, "asymmetry": 0.29, "isotope": "61Ni", "quadrupole_coupling_size_MHz": 13.2, "highest_NQR_line_MHz": 6.7}, "As": {"Vzz_1e21_V_per_m2": -1.7, "asymmetry": 0.93, "Vzz_axis": "at 84° to its shortest bond (to Ni)", "isotope": "75As", "quadrupole_coupling_size_MHz": 12.8, "highest_NQR_line_MHz": 7.25}}}, "ground_state": {"method": "r²SCAN", "program": "our DFT code", "energy_above_hull_meV_per_atom": 0, "magnetic_order": "none"}, "notes_on_the_results": {"notes": ["By Löwdin's projections, As's p orbital along the axis of Vzz holds 1.32 electrons, and the two across it 1.32 each on average. These counts move charge from anions to cations, so they compare only between sites with like neighbours, and to about 0.03 electron. In our tests an imbalance of under 0.2 electron followed the gradient poorly.", "At Zr1, Zr2 and Ni, a coarser mesh of k-points may change the gradient by up to a quarter, or by 0.04 × 10²¹ V/m² where it is small.", "Where the asymmetry is near 1, Vzz's sign and axis say little."]}, "run_times": {"this_property": ["Our DFT code, r²SCAN single point with electric field gradients, 2 runs (8 atoms): 30 s (1,350 k-points) and 48 s (2,816 k-points) on 16 vCPUs (AMD EPYC).", "Our DFT code, r²SCAN single point (8 atoms, 630 k-points): 18 s on 16 vCPUs (AMD EPYC).", "Together these used 26 vCPU-minutes."]}}